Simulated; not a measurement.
{"formula": "LiFeCr4O8", "space_group": "F-43m", "property": "phonon spectrum", "method": {"name": "harmonic phonons by finite displacements in r²SCAN+U", "program": "The DFT code for the forces and phonopy 4.13 for the interpolation, with our own scripts for the force constants and sums", "known_error": "In our tests of r²SCAN on magnetic insulators, mostly with a U, the highest optical frequency at Γ, without any longitudinal shift, was typically 1% from the measured one and at worst 35% (17 crystals), and the entropy, which lacks the spins' part, up to 22% too low (4)."}, "notes": ["The force constants are from frozen waves at 4 distinct wavevectors, on a superlattice that is at least 11 Å across.", "Its magnetic state has less symmetry than its space group, as has any distortion that comes with it, which can split modes, and where it makes two kinds of one named point, the softer is listed.", "The LO–TO splitting is from Born charges and ε∞ found by perturbation theory with PBEsol+U, on the crystal as relaxed in PBEsol+U, with a U of 2.8 eV on Cr and 3.5 eV on Fe, so the longitudinal modes and the highest frequency are less sure than the rest.", "The optical frequencies at Γ are without the shift of the longitudinal modes.", "The sums over the modes are given whether or not the crystal survives to each temperature, and leave out anharmonicity, thermal expansion and the spins' part.", "The forces are those of its calculated ferrimagnetic order at 0 K.", "An instability between the calculated wavevectors could be missed, as could a weak one to a uniform strain.", "The Debye temperature is that of a Debye spectrum with the same mean frequency, and can lie far from the usual one, which rests on the sound waves.", "The dispersion's lines are in the reciprocal axes of the conventional cell, and run from Γ up to the wave that doubles the primitive cell. A point with * is interpolated, which is least sure for the lowest branches, and can make a real mode imaginary. At ζ = 0 the longitudinal modes have their shift for that direction. The moments make some equivalent directions unlike. Each line is only one of those, and its indices don't say which.", "The remaining notes are on the crystal's structure and ground state.", "In our tests on oxides, the gap in r²SCAN with a U missed measured ones by 0.5 eV on average, and was about as often too wide as too narrow.", "r²SCAN+U can choose the wrong magnetic order, or give one to a crystal that really has none."], "caution": "The crystal's structure or ground state is in some doubt; see the notes after the results.", "values": {"has_imaginary_modes": false, "highest_frequency_cm-1": 696, "optical_frequencies_at_gamma_cm-1": [197, 198, 198, 222, 225, 225, 301, 301, 317, 333, 333, 407, 407, 408, 428, 431, 431, 442, 442, 457, 457, 463, 473, 475, 475, 478, 503, 503, 535, 542, 542, 576, 593, 593, 603, 603, 603, 615, 683], "highest_longitudinal_frequency_at_gamma_cm-1": 686, "frequencies_at_zone_boundary_cm-1": {"L": [111, 113, 162, 169, 183, 212, 240, 242, 249, 275, 288, 311, 336, 339, 382, 406, 411, 412, 428, 431, 433, 437, 441, 458, 460, 478, 488, 490, 505, 505, 528, 546, 555, 565, 569, 574, 595, 597, 606, 618, 684, 696], "X": [145, 147, 151, 152, 206, 247, 252, 255, 260, 276, 281, 289, 290, 348, 396, 402, 407, 409, 425, 427, 428, 431, 439, 462, 466, 482, 490, 492, 494, 498, 553, 557, 561, 567, 571, 582, 594, 595, 609, 614, 658, 678]}, "dispersion_cm-1": {"(ζ, 0, 0)": {"ζ = 0": [0, 0, 0, 197, 198, 198, 222, 225, 225, 301, 301, 317, 333, 333, 407, 407, 408, 428, 431, 435, 442, 442, 457, 461, 473, 475, 475, 478, 503, 503, 511, 536, 542, 545, 581, 593, 596, 603, 603, 615, 682, 684], "ζ = 1/2*": [85, 86, 147, 183, 186, 212, 218, 238, 240, 290, 291, 309, 316, 355, 406, 407, 412, 416, 424, 425, 437, 438, 443, 460, 465, 479, 485, 489, 494, 498, 538, 543, 547, 553, 577, 588, 600, 603, 603, 614, 678, 682], "ζ = 1": [145, 147, 151, 152, 206, 247, 252, 255, 260, 276, 281, 289, 290, 348, 396, 402, 407, 409, 425, 427, 428, 431, 439, 462, 466, 482, 490, 492, 494, 498, 553, 557, 561, 567, 571, 582, 594, 595, 609, 614, 658, 678]}, "(ζ, ζ, 0)": {"ζ = 0": [0, 0, 0, 197, 198, 198, 222, 225, 226, 301, 301, 317, 333, 333, 407, 407, 408, 427, 431, 436, 442, 442, 457, 463, 473, 475, 475, 478, 503, 503, 510, 535, 542, 546, 576, 593, 596, 603, 603, 615, 683, 686], "ζ = 1/2*": [109, 123, 167, 181, 200, 203, 225, 228, 250, 275, 284, 315, 334, 348, 386, 401, 405, 414, 419, 431, 437, 442, 443, 459, 466, 481, 485, 489, 495, 501, 542, 549, 554, 562, 564, 578, 594, 597, 610, 620, 679, 687], "ζ = 1": [145, 147, 151, 152, 206, 247, 252, 255, 260, 276, 281, 289, 290, 348, 396, 402, 407, 409, 425, 427, 428, 431, 439, 462, 466, 482, 490, 492, 494, 498, 553, 557, 561, 567, 571, 582, 594, 595, 609, 614, 658, 678]}, "(ζ, ζ, ζ)": {"ζ = 0": [0, 0, 0, 197, 198, 198, 222, 225, 225, 301, 301, 317, 333, 333, 407, 407, 408, 428, 431, 436, 442, 442, 457, 462, 473, 475, 475, 478, 503, 503, 510, 535, 542, 546, 578, 593, 596, 603, 603, 615, 683, 685], "ζ = 1/4*": [68, 69, 136, 189, 191, 192, 229, 230, 237, 282, 289, 323, 338, 339, 406, 406, 411, 412, 427, 431, 440, 440, 449, 458, 461, 477, 483, 486, 500, 501, 524, 540, 547, 555, 572, 585, 600, 601, 603, 618, 682, 691], "ζ = 1/2": [111, 113, 162, 169, 183, 212, 240, 242, 249, 275, 288, 311, 336, 339, 382, 406, 411, 412, 428, 431, 433, 437, 441, 458, 460, 478, 488, 490, 505, 505, 528, 546, 555, 565, 569, 574, 595, 597, 606, 618, 684, 696]}}, "density_of_states": {"bin_width_cm-1": 40, "percent_of_modes": [0, 1, 2, 3, 6, 7, 6, 5, 4, 2, 17, 8, 11, 7, 11, 5, 2, 3]}, "mean_frequency_cm-1": 417, "mean_frequency_by_element_cm-1": {"Li": 413, "Fe": 265, "Cr": 322, "O": 484}, "debye_temperature_of_the_mean_frequency_K": 800, "widest_gap_cm-1": 35, "branch_groups": [{"branches": 14, "range_cm-1": [0, 356], "kinetic_energy_percent": {"Cr": 57, "O": 22, "Fe": 19}}, {"branches": 26, "range_cm-1": [378, 623], "kinetic_energy_percent": {"O": 74, "Cr": 15, "Li": 10}}, {"branches": 2, "range_cm-1": [658, 696], "kinetic_energy_percent": {"O": 86}}], "zero_point_energy_meV_per_atom": 77.6, "vibrational_free_energy_meV_per_atom": {"50 K": 78, "100 K": 77, "200 K": 72, "298 K": 61, "600 K": -7, "1000 K": -151}, "vibrational_entropy_J_per_K_mol_atoms": {"50 K": 0.4, "100 K": 2.0, "200 K": 7.8, "298 K": 13.9, "600 K": 28.4, "1000 K": 40.4}, "isochoric_heat_capacity_J_per_K_mol_atoms": {"50 K": 1.0, "100 K": 4.5, "200 K": 12.7, "298 K": 17.7, "600 K": 22.8, "1000 K": 24.1}, "isochoric_specific_heat_at_298_K_J_per_g_K": 0.622, "mean_on_site_force_constant_N_per_m": {"Li": 72, "Fe": 289, "Cr": 379, "O": 237}, "rms_displacement_along_one_axis_at_298_K_Å": {"Li": 0.096, "Fe": 0.062, "Cr": 0.058, "O": 0.068}, "rms_displacement_along_one_axis_at_0_K_Å": {"Li": 0.078, "Fe": 0.038, "Cr": 0.036, "O": 0.05}}, "structure": {"cell": {"a": 8.289}, "sites": [["Li", "4a", 0, 0, 0], ["Fe", "4c", 0.25, 0.25, 0.25], ["Cr", "16e", 0.6278, 0.6278, 0.6278], ["O", "16e", 0.3832, 0.3832, 0.3832], ["O", "16e", 0.8631, 0.8631, 0.8631]], "relaxed_in": "r²SCAN+U (U = 2.5 eV on Fe and 1 eV on Cr)", "starting_structure": "a calculated one, made by putting other elements into a structure from the Materials Project or the Crystallography Open Database and relaxing it with the learned potential PET-OMat"}, "ground_state": {"method": "r²SCAN+U", "program": "dft", "energy_above_hull_meV_per_atom": 0, "magnetic_order": "ferrimagnetic", "kind_of_order_is_decided_in_this_method": false}, "notes_on_the_results": {"notes": ["The zone's boundary is listed only where a wave doubles the cell. The softest mode there has 57% of its kinetic energy on Cr, 31% on O and 11% on Fe, and moves the atoms mostly across the wavevector.", "The remaining notes are on the crystal's structure and ground state.", "The magnetic order is undecided, since the lowest states are too close to rank with confidence.", "In its magnetic order, a distortion strains the crystal by up to 0.9% and shifts atoms by up to 0.01 Å, which is averaged out in the structure that is given."]}, "run_times": {"this_property": ["r²SCAN+U single point (14 atoms, 6×6×6 k-mesh, spin-polarised): 50 s on 4 vCPUs (Intel Xeon).", "r²SCAN+U single point, 83 runs (spin-polarised): from 24 s (14 atoms, 6×6×6 k-mesh) to 2.2 min (28 atoms, 108 k-points) on 16 vCPUs (Intel Xeon), summing to 95 min.", "PBEsol+U single point, 2 runs (14 atoms, spin-polarised): 11 s (4×4×4 k-mesh) and 39 s (7×7×7 k-mesh) on 4 vCPUs (Intel Xeon).", "PBEsol+U relaxation (14 atoms, 4×4×4 k-mesh, spin-polarised, 6 steps): 28 s on 4 vCPUs (Intel Xeon).", "PBEsol+U single point with band energies (14 atoms, 7×7×7 k-mesh, bands at 62 k-points, spin-polarised): 20 s on 16 vCPUs (Intel Xeon).", "PBEsol+U single point with band energies, 2 runs (14 atoms, 7×7×7 k-mesh, spin-polarised): 27 s (bands at 11 k-points) and 31 s (bands at 20 k-points) on 4 vCPUs (Intel Xeon).", "PBEsol+U DFPT permittivity and Born charges with their ground state (14 atoms, 196 k-points, further k-points of its own for the field's response, spin-polarised): 48 s on 16 vCPUs (Intel Xeon).", "phonopy, phonon spectrum and thermal properties from given force constants (14 atoms): 4 s on 4 vCPUs (AMD EPYC).", "phonopy, phonon density of states from given force constants (14 atoms): 3 s on 4 vCPUs (AMD EPYC).", "phonopy, phonon dispersion from given force constants (14 atoms): 2 s on 4 vCPUs (AMD EPYC).", "Together these used 26 vCPU-hours."]}}